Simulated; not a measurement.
{"series": "Guests on sites of Au at the intrinsic stacking fault on (1 1 1) in fcc Au", "what_changes": "the guest", "about": "These values are gathered from the members' own records, and the series may have further members that aren't given here. A pair of members is compared in the methods that have both. The methods disagree on it if two put it in opposite orders, each by more than any stated margin, and it's otherwise too close to tell if one is within that margin. Signs are counted likewise. A percentage is null where the mean size is within the margin. Agreement between methods doesn't show that they're right.", "quantities": [{"quantity": "the segregation energy on the site nearest the fault's middle, in eV", "methods_and_checks": [{"for": ["a vacancy of Au"], "about": "Each energy is against a site far from the fault, and is negative where the fault binds the guest. r²SCAN relaxed a member in VASP 6.6.1, with plane waves and PAW, and any other functional is a single point on that structure, scaled to its own volume but for HSE06 and TASK. These segregation energies haven't been checked against measurements. Any checks and tests that are quoted were made in another program, our DFT code, on like cells. On six nonmagnetic solutes in metals, the two programs' segregation energies differed on average by 0.005 eV (6%) in r²SCAN, and 0.006 (9%) in PBEsol and RPBE."}, {"for": ["Li on a site of Au", "Be on a site of Au", "Mg on a site of Au", "Al on a site of Au", "Si on a site of Au", "P on a site of Au", "S on a site of Au", "Ca on a site of Au", "Sc on a site of Au", "Cu on a site of Au", "Zn on a site of Au", "Ga on a site of Au", "Ge on a site of Au", "As on a site of Au", "Se on a site of Au", "Y on a site of Au", "Zr on a site of Au", "Pd on a site of Au", "Ag on a site of Au", "Cd on a site of Au", "In on a site of Au", "Sn on a site of Au", "Sb on a site of Au", "Te on a site of Au", "La on a site of Au", "Hf on a site of Au", "Ir on a site of Au", "Pt on a site of Au", "Pb on a site of Au", "Bi on a site of Au"], "about": "Each energy is against a site far from the fault, and is negative where the fault binds the guest. r²SCAN relaxed a member in VASP 6.6.1, with plane waves and PAW, and any other functional is a single point on that structure, scaled to its own volume but for HSE06 and TASK. No segregation energy has been checked directly. The changes that they imply in an intrinsic fault's energy missed their check against four measured alloys of Cu and Ag, with 5 to 10% of solute: all fell, as measured, but the median error was 75% (8 mJ/m²), and the three of Cu fell too far. Any checks and tests that are quoted were made in another program, our DFT code, on like cells. On six nonmagnetic solutes in metals, the two programs' segregation energies differed on average by 0.005 eV (6%) in r²SCAN, and 0.006 (9%) in PBEsol and RPBE."}], "members": [{"member": "a vacancy of Au", "r2SCAN": 0.058, "PBEsol": 0.077, "RPBE": 0.044}, {"member": "Li on a site of Au", "r2SCAN": 0.025, "PBEsol": 0.026, "RPBE": 0.017}, {"member": "Be on a site of Au", "note": "The guest lies 0.75 Å off its site at the reference, and not every direction was tried at each site. ", "r2SCAN": 0.003, "PBEsol": 0.023, "RPBE": 0.001}, {"member": "Mg on a site of Au", "r2SCAN": -0.01, "PBEsol": -0.023, "RPBE": -0.012}, {"member": "Al on a site of Au", "r2SCAN": -0.027, "PBEsol": -0.055, "RPBE": -0.024}, {"member": "Si on a site of Au", "note": "The lowest form found isn't the same at every site, so a lower one may have been missed at some.", "r2SCAN": -0.048, "PBEsol": -0.047, "RPBE": -0.034}, {"member": "P on a site of Au", "note": "The guest lies 0.61 Å off its site at the reference, and not every direction was tried at each site. ", "r2SCAN": -0.069, "PBEsol": -0.057, "RPBE": -0.055}, {"member": "S on a site of Au", "note": "The lowest form found isn't the same at every site, so a lower one may have been missed at some. The guest lies 0.61 Å off its site at the reference, and not every direction was tried at each site. ", "r2SCAN": -0.128, "PBEsol": -0.047, "RPBE": -0.112}, {"member": "Ca on a site of Au", "r2SCAN": -0.044, "PBEsol": -0.039, "RPBE": -0.043}, {"member": "Sc on a site of Au", "r2SCAN": 0.021, "PBEsol": 0.015, "RPBE": 0.015}, {"member": "Cu on a site of Au", "r2SCAN": 0.027, "PBEsol": 0.028, "RPBE": 0.021}, {"member": "Zn on a site of Au", "r2SCAN": -0.014, "PBEsol": -0.027, "RPBE": -0.014}, {"member": "Ga on a site of Au", "r2SCAN": -0.038, "PBEsol": -0.065, "RPBE": -0.034}, {"member": "Ge on a site of Au", "r2SCAN": -0.05, "PBEsol": -0.079, "RPBE": -0.04}, {"member": "As on a site of Au", "r2SCAN": -0.074, "PBEsol": -0.089, "RPBE": -0.057}, {"member": "Se on a site of Au", "r2SCAN": -0.102, "PBEsol": -0.089, "RPBE": -0.082}, {"member": "Y on a site of Au", "r2SCAN": -0.032, "PBEsol": -0.031, "RPBE": -0.028}, {"member": "Zr on a site of Au", "r2SCAN": 0.039, "PBEsol": 0.03, "RPBE": 0.034}, {"member": "Pd on a site of Au", "r2SCAN": 0.059, "PBEsol": 0.066, "RPBE": 0.048}, {"member": "Ag on a site of Au", "r2SCAN": 0.002, "PBEsol": 0.004, "RPBE": 0.0}, {"member": "Cd on a site of Au", "r2SCAN": -0.04, "PBEsol": -0.054, "RPBE": -0.038}, {"member": "In on a site of Au", "r2SCAN": -0.065, "PBEsol": -0.094, "RPBE": -0.058}, {"member": "Sn on a site of Au", "r2SCAN": -0.085, "PBEsol": -0.121, "RPBE": -0.074}, {"member": "Sb on a site of Au", "r2SCAN": -0.107, "PBEsol": -0.134, "RPBE": -0.088}, {"member": "Te on a site of Au", "r2SCAN": -0.135, "PBEsol": -0.147, "RPBE": -0.112}, {"member": "La on a site of Au", "r2SCAN": -0.124, "PBEsol": -0.103, "RPBE": -0.105}, {"member": "Hf on a site of Au", "r2SCAN": 0.036, "PBEsol": 0.022, "RPBE": 0.028}, {"member": "Ir on a site of Au", "r2SCAN": 0.099, "PBEsol": 0.104, "RPBE": 0.083}, {"member": "Pt on a site of Au", "r2SCAN": 0.059, "PBEsol": 0.062, "RPBE": 0.05}, {"member": "Pb on a site of Au", "r2SCAN": -0.104, "PBEsol": -0.132, "RPBE": -0.087}, {"member": "Bi on a site of Au", "r2SCAN": -0.123, "PBEsol": -0.15, "RPBE": -0.101}], "agreement": {"margin": 0.01, "all methods": {"on_each_member's_sign": {"agree": 28, "disagree": 0, "too_close_to_tell": 3}, "on_each_pair's_order": {"agree": 384, "disagree": 15, "too_close_to_tell": 66}}, "PBEsol against r2SCAN": {"on_each_member's_sign": {"agree": 28, "disagree": 0, "too_close_to_tell": 3}, "on_each_pair's_order": {"agree": 389, "disagree": 14, "too_close_to_tell": 62}, "mean_difference": -0.00435, "mean_absolute_difference_as_percent_of_the_mean_size": 28.1, "mean_absolute_difference_in_changes_between_members_as_percent_of_their_mean_size": 31.6}, "RPBE against r2SCAN": {"on_each_member's_sign": {"agree": 28, "disagree": 0, "too_close_to_tell": 3}, "on_each_pair's_order": {"agree": 425, "disagree": 0, "too_close_to_tell": 40}, "mean_difference": 0.00432, "mean_absolute_difference_as_percent_of_the_mean_size": 16.9, "mean_absolute_difference_in_changes_between_members_as_percent_of_their_mean_size": 17.9}}}, {"quantity": "the segregation energy on the next site, 3.6 Å from the fault's middle, in eV", "methods_and_checks": [{"for": ["a vacancy of Au"], "about": "Each energy is against a site far from the fault, and is negative where the fault binds the guest. r²SCAN relaxed a member in VASP 6.6.1, with plane waves and PAW, and any other functional is a single point on that structure, scaled to its own volume but for HSE06 and TASK. These segregation energies haven't been checked against measurements. Any checks and tests that are quoted were made in another program, our DFT code, on like cells. On six nonmagnetic solutes in metals, the two programs' segregation energies differed on average by 0.005 eV (6%) in r²SCAN, and 0.006 (9%) in PBEsol and RPBE."}, {"for": ["Li on a site of Au", "Be on a site of Au", "Mg on a site of Au", "Al on a site of Au", "Si on a site of Au", "P on a site of Au", "S on a site of Au", "Ca on a site of Au", "Sc on a site of Au", "Cu on a site of Au", "Zn on a site of Au", "Ga on a site of Au", "Ge on a site of Au", "As on a site of Au", "Se on a site of Au", "Y on a site of Au", "Zr on a site of Au", "Pd on a site of Au", "Ag on a site of Au", "Cd on a site of Au", "In on a site of Au", "Sn on a site of Au", "Sb on a site of Au", "Te on a site of Au", "La on a site of Au", "Hf on a site of Au", "Ir on a site of Au", "Pt on a site of Au", "Pb on a site of Au", "Bi on a site of Au"], "about": "Each energy is against a site far from the fault, and is negative where the fault binds the guest. r²SCAN relaxed a member in VASP 6.6.1, with plane waves and PAW, and any other functional is a single point on that structure, scaled to its own volume but for HSE06 and TASK. No segregation energy has been checked directly. The changes that they imply in an intrinsic fault's energy missed their check against four measured alloys of Cu and Ag, with 5 to 10% of solute: all fell, as measured, but the median error was 75% (8 mJ/m²), and the three of Cu fell too far. Any checks and tests that are quoted were made in another program, our DFT code, on like cells. On six nonmagnetic solutes in metals, the two programs' segregation energies differed on average by 0.005 eV (6%) in r²SCAN, and 0.006 (9%) in PBEsol and RPBE."}], "members": [{"member": "a vacancy of Au", "r2SCAN": 0.024, "PBEsol": 0.041, "RPBE": 0.016}, {"member": "Li on a site of Au", "r2SCAN": 0.007, "PBEsol": 0.013, "RPBE": 0.005}, {"member": "Be on a site of Au", "note": "The guest lies 0.75 Å off its site at the reference, and not every direction was tried at each site. ", "r2SCAN": -0.009, "PBEsol": -0.013, "RPBE": -0.006}, {"member": "Mg on a site of Au", "r2SCAN": -0.01, "PBEsol": -0.017, "RPBE": -0.009}, {"member": "Al on a site of Au", "r2SCAN": -0.013, "PBEsol": -0.032, "RPBE": -0.01}, {"member": "Si on a site of Au", "note": "The lowest form found isn't the same at every site, so a lower one may have been missed at some.", "r2SCAN": -0.029, "PBEsol": -0.011, "RPBE": -0.017}, {"member": "P on a site of Au", "note": "The guest lies 0.61 Å off its site at the reference, and not every direction was tried at each site. ", "r2SCAN": -0.043, "PBEsol": -0.047, "RPBE": -0.035}, {"member": "S on a site of Au", "note": "The lowest form found isn't the same at every site, so a lower one may have been missed at some. The guest lies 0.61 Å off its site at the reference, and not every direction was tried at each site. ", "r2SCAN": -0.039, "PBEsol": -0.027, "RPBE": -0.034}, {"member": "Ca on a site of Au", "r2SCAN": -0.027, "PBEsol": -0.021, "RPBE": -0.025}, {"member": "Sc on a site of Au", "r2SCAN": -0.006, "PBEsol": -0.008, "RPBE": -0.006}, {"member": "Cu on a site of Au", "r2SCAN": 0.011, "PBEsol": 0.011, "RPBE": 0.008}, {"member": "Zn on a site of Au", "r2SCAN": -0.006, "PBEsol": -0.016, "RPBE": -0.006}, {"member": "Ga on a site of Au", "r2SCAN": -0.014, "PBEsol": -0.033, "RPBE": -0.011}, {"member": "Ge on a site of Au", "r2SCAN": -0.024, "PBEsol": -0.043, "RPBE": -0.017}, {"member": "As on a site of Au", "r2SCAN": -0.039, "PBEsol": -0.049, "RPBE": -0.03}, {"member": "Se on a site of Au", "r2SCAN": -0.055, "PBEsol": -0.042, "RPBE": -0.045}, {"member": "Y on a site of Au", "r2SCAN": -0.026, "PBEsol": -0.023, "RPBE": -0.023}, {"member": "Zr on a site of Au", "r2SCAN": 0.003, "PBEsol": -0.001, "RPBE": 0.002}, {"member": "Pd on a site of Au", "r2SCAN": 0.024, "PBEsol": 0.031, "RPBE": 0.02}, {"member": "Ag on a site of Au", "r2SCAN": -0.001, "PBEsol": 0.002, "RPBE": -0.001}, {"member": "Cd on a site of Au", "r2SCAN": -0.02, "PBEsol": -0.029, "RPBE": -0.018}, {"member": "In on a site of Au", "r2SCAN": -0.03, "PBEsol": -0.049, "RPBE": -0.025}, {"member": "Sn on a site of Au", "r2SCAN": -0.038, "PBEsol": -0.06, "RPBE": -0.031}, {"member": "Sb on a site of Au", "r2SCAN": -0.053, "PBEsol": -0.068, "RPBE": -0.043}, {"member": "Te on a site of Au", "r2SCAN": -0.068, "PBEsol": -0.072, "RPBE": -0.057}, {"member": "La on a site of Au", "r2SCAN": -0.054, "PBEsol": -0.043, "RPBE": -0.047}, {"member": "Hf on a site of Au", "r2SCAN": 0.001, "PBEsol": -0.004, "RPBE": -0.001}, {"member": "Ir on a site of Au", "r2SCAN": 0.046, "PBEsol": 0.05, "RPBE": 0.039}, {"member": "Pt on a site of Au", "r2SCAN": 0.025, "PBEsol": 0.028, "RPBE": 0.021}, {"member": "Pb on a site of Au", "r2SCAN": -0.041, "PBEsol": -0.061, "RPBE": -0.032}, {"member": "Bi on a site of Au", "r2SCAN": -0.053, "PBEsol": -0.067, "RPBE": -0.043}], "agreement": {"margin": 0.01, "all methods": {"on_each_member's_sign": {"agree": 21, "disagree": 0, "too_close_to_tell": 10}, "on_each_pair's_order": {"agree": 315, "disagree": 9, "too_close_to_tell": 141}}, "PBEsol against r2SCAN": {"on_each_member's_sign": {"agree": 23, "disagree": 0, "too_close_to_tell": 8}, "on_each_pair's_order": {"agree": 335, "disagree": 9, "too_close_to_tell": 121}, "mean_difference": -0.00332, "mean_absolute_difference_as_percent_of_the_mean_size": 36.8, "mean_absolute_difference_in_changes_between_members_as_percent_of_their_mean_size": 42.2}, "RPBE against r2SCAN": {"on_each_member's_sign": {"agree": 21, "disagree": 0, "too_close_to_tell": 10}, "on_each_pair's_order": {"agree": 359, "disagree": 0, "too_close_to_tell": 106}, "mean_difference": 0.0031, "mean_absolute_difference_as_percent_of_the_mean_size": 18.8, "mean_absolute_difference_in_changes_between_members_as_percent_of_their_mean_size": 19.9}}}]}